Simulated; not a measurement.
{"formula": "CaPb2SnCl8", "space_group": "P2/m", "property": "effective masses", "method": {"name": "r²SCAN+rVV10 without spin–orbit coupling or phonons, as the bare bands' conductivity masses, averaged over each edge's carriers at 300 K", "program": "The DFT code and BoltzTraP2 26.3.1", "known_error": "Without spin–orbit coupling, masses in compounds of Tl, Pb, Bi, Po or At can be far off, and in our tests on two lead chalcogenides were about four times the measured ones or more."}, "notes": ["A carrier's mass is the harmonic mean over directions.", "The distance to the next band is the least at one k-point, among the states within 0.1 eV of the edge.", "Spin–orbit coupling on its heavy atoms can change the masses markedly.", "Coordinates of k are in the reciprocal axes of the conventional cell.", "The remaining notes are on the crystal's structure and ground state.", "Without spin–orbit coupling, the gap in r²SCAN+rVV10 of a halide of Tl or Pb is typically about 10% too narrow.", "With spin–orbit coupling a gap in r²SCAN+rVV10 is usually too narrow, so it needn't be nearer the real one than the gap without."], "values": {"electron_mass_mₑ": 0.82, "electron_masses_by_direction_mₑ": {"along b": 0.42, "at 16° from c": 0.98, "at 16° from the normal to the bc plane": 3.7}, "electron_density_of_states_mass_mₑ": 1.6, "effective_density_of_conduction_states_at_300_K_per_cm3": 5.2e+19, "conduction_bottom_at": "near k = (0.27, 0, 0)", "distance_to_the_next_conduction_band_eV": 0.12, "hole_mass_mₑ": 1.3, "hole_masses_by_direction_mₑ": {"along b": 0.82, "at 9° from [101]": 1.1, "at 10° from [10−1]": 3.5}, "hole_density_of_states_mass_mₑ": 1.6, "effective_density_of_valence_states_at_300_K_per_cm3": 5e+19, "valence_top_at": "zone-boundary point k = (0, 0.5, 0)", "distance_to_the_next_valence_band_eV": 0.92}, "structure": {"cell": {"a": 6.422, "b": 8.576, "c": 6.568, "beta": 90.06}, "sites": [["Ca", "1a", 0, 0, 0], ["Pb", "2l", 0.5, 0.2466, 0.5], ["Sn", "1b", 0, 0.5, 0], ["Cl", "2m", 0.2405, 0, 0.6568], ["Cl", "2n", 0.2469, 0.5, 0.6468], ["Cl", "4o", 0.2397, 0.2421, 0.1411]], "relaxed_in": "r²SCAN+rVV10", "starting_structure": "a calculated one from the Alexandria database"}, "ground_state": {"method": "r²SCAN+rVV10", "program": "dft", "energy_above_hull_meV_per_atom": 61, "magnetic_order": "none"}, "run_times": {"this_property": ["r²SCAN+rVV10 single point with band energies, 6 runs (12 atoms, 36 k-points): from 10 s (bands at 52 k-points) to 28 s (bands at 262 k-points) on 16 vCPUs (Intel Xeon), summing to 1.8 min.", "r²SCAN+rVV10 single point with band energies (12 atoms, 36 k-points, bands at 1 k-point): 16 s on 4 vCPUs (Intel Xeon).", "BoltzTraP2, band interpolation and Boltzmann transport (12 atoms, 4 bands, 807 irreducible k-points): 22 s on 4 vCPUs (AMD EPYC).", "Together these used 32 vCPU-minutes."]}}